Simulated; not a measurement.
{"film": "amorphous Y₂O₃", "guest": "Ge", "method": "Plane-wave PAW DFT in our DFT code, at Γ, in fixed periodic cells with one added atom of the guest. Many starts were proposed by a learned potential, and r²SCAN found every structure here, with a cutoff of 330 eV, coarse grids and a held total spin. Energies are single points at those structures, with a free spin and the program's search for lower electronic states, in r²SCAN, r²SCAN+rVV10 and PBEsol at 570 eV, and in HSE06 and DD-PBE0 at 510 eV. (The cutoffs are smooth, and the program's warnings quote their upper ends, 10% higher.) Another method may prefer another site, spin or path than r²SCAN's. DD-PBE0 is PBE0 with 1/ε∞ of exact exchange, here 0.26. A full shell with a wide gap was tested for a magnetic state only in r²SCAN. There is no spin–orbit coupling, and no thermal or zero-point term. A cell's highest filled and lowest empty Kohn–Sham levels are given where they lie at the guest, shifted for its images, which can put them outside the gap.", "cells": "The film is modelled by 6 periodic cells, with no surface, which were chosen from 12 for a low energy and a wide gap. First the learned potential PET-MAD-S 1.6 quenched them from the melt at a median rate of about 600 K/ps, with springs to keep hot anions from pairing. r²SCAN, in an earlier build of our DFT code, then aged each by keeping whichever of over 100 local disturbances lowered it, and r²SCAN+rVV10 relaxed it to zero stress. This record uses 1 of them. Cell 1 is left out, as its film partly crystallised during the searches.", "check_against_measurements": "We found no measured energy of solution or charge level to check these against. Ten ions' bonds in silica, two silicate glasses and As₂Se₃ were a mean of 3.7% from those in X-ray absorption, and mostly too long, which missed our mark of 3%. The measured ions have compensating charges nearby, which these lack, and six are in a glass of another composition.", "known_errors": "Cells scatter by a median 0.14 eV, and in 10 trials another seed's first search moved the stablest energy by a mean of 0.15 eV (each about 6% of a typical one), and at worst by 0.65 eV. In cells four times as large, 9 energies at charge +1 moved by a mean of 0.02 eV (about 1%), 16 at +2 by 0.10 eV (2%), and 10 at higher charges by 0.25 eV (5%), and at worst by 0.53 eV. About a tenth of charged sites have a potential that is centred away from the guest, and can be further off. VASP's r²SCAN, at the same structures, differed from 21 energies of solution by a mean of 0.04 eV (1.5%). A search twice as hard found a site over 0.1 eV lower for 16 of 81 charges, and ended that much higher for 3. Real films have rarer and deeper sites, and other defects, than a few small cells do, and their density may differ.", "film_alone": {"atoms_in_a_cell": {"O": 63, "Y": 42}, "density_g_per_cm3": 5.19, "r²SCAN_permittivity_at_Γ_as_a_median_of_three_cells": {"static": 17.87, "optical": 3.85}, "gap_at_Γ_eV": {"r²SCAN": 4.22, "r²SCAN+rVV10": 4.15, "PBEsol": 3.64, "HSE06": 5.21, "DD-PBE0": 6.03}}, "definitions": "An energy of solution is that of moving one atom from its own crystal (diamond-type Ge, relaxed in each semilocal method on a dense mesh), or from the vacuum, to the lowest site found in a cell. Any electrons go to or from the middle of that method's gap. A real contact sets another Fermi level, and each eV higher adds the charge × 1 eV, so a negative energy needn't mean that the metal dissolves. A charge is the whole cell's, and needn't be the guest's oxidation state. Its images are corrected by Kumagai and Oba's scheme. Charges from 0 to +4 were tried. A learned potential relaxed over 100 starts in a cell, in its voids and its bonds, and at each charge r²SCAN relaxed the lowest few and some others. In cell 1 r²SCAN also started from low sites found there for Zn. In cell 2 r²SCAN also started from low sites found there for Rh and Ni. The guest replaces no atom, so a slow reaction with the film could end lower. A charge has values only if r²SCAN leaves no loose electron, hole or spin in the film in at least half of the cells, though the film's own bonds may take up or give a pair of electrons. A level under 0 or over the gap lies in a band. Two of the film's atoms count as bonded up to 0.33 Å over their covalent radii's sum, unless both are Si, Ge, B or P and they share two or more N, O or C neighbours. A bond is listed as broken or made only if their distance also changes by over 0.5 Å, and a metal's contacts with metals, Si or Ge aren't listed.", "stablest_charge_at_mid-gap": {"r²SCAN": "+2", "r²SCAN+rVV10": "+2", "PBEsol": "+2", "HSE06": "+2", "DD-PBE0": "+2"}, "its_mean_energy_of_solution_eV": {"from_its_crystal": {"r²SCAN": -0.05, "r²SCAN+rVV10": -0.32, "PBEsol": -0.27}, "from_the_free_atom": {"r²SCAN": -3.93, "r²SCAN+rVV10": -4.38, "PBEsol": -4.42, "HSE06": -4.17, "DD-PBE0": -4.27}}, "references'_moments_μB": {"the_free_atom": 2.0}, "mean_charge_levels_over_the_valence_edge_eV": {"r²SCAN": {"+4/+2": 1.18, "+2/0": 3.09}, "r²SCAN+rVV10": {"+4/+2": 1.16, "+2/0": 3.07}, "PBEsol": {"+4/+2": 1.01, "+2/0": 2.7}, "HSE06": {"+4/+2": 2.0, "+2/0": 3.83}, "DD-PBE0": {"+4/+2": 2.44, "+2/0": 4.29}}, "methods_agree_on": {"the_stablest_charge": true, "the_sign_from_its_crystal": true, "the_sign_from_the_free_atom": true}, "by_charge": {"0": {"mean_from_its_crystal_eV": {"r²SCAN": 1.9, "r²SCAN+rVV10": 1.67, "PBEsol": 1.49}, "mean_from_the_free_atom_eV": {"r²SCAN": -1.97, "r²SCAN+rVV10": -2.39, "PBEsol": -2.66, "HSE06": -1.71, "DD-PBE0": -1.73}, "r²SCAN_lowest_sites": {"cell 2": {"film's_bonds_changed": {"broken": {"Y–O": 10}, "made": {"Y–O": 9}}, "neighbours_Å": "O 1.93, O 1.96, Y 2.87, Y 2.99, Y 3.09", "guest's_Bader_charge_e": 0.15, "cell's_moment_μB": 0, "highest_filled_level": {"over_the_film's_valence_edge_eV": 2.2, "share_on_the_guest": 0.4}}}}, "+1": {"mean_from_its_crystal_eV": {"r²SCAN": 1.38, "r²SCAN+rVV10": 1.16, "PBEsol": 0.9}, "mean_from_the_free_atom_eV": {"r²SCAN": -2.5, "r²SCAN+rVV10": -2.9, "PBEsol": -3.25, "HSE06": -2.6, "DD-PBE0": -2.64}, "r²SCAN_lowest_sites": {"cell 2": {"charge_correction_in_that_eV": 0.08, "film's_bonds_changed": {"broken": {"Y–O": 3}, "made": {"Y–O": 5}}, "neighbours_Å": "O 1.87, O 1.88, Y 3.09, Y 3.35, Y 3.62", "guest's_Bader_charge_e": 0.59, "cell's_moment_μB": 1.0, "guest's_Hirshfeld_moment_μB": 0.46, "highest_filled_level": {"over_the_film's_valence_edge_eV": 2.26, "share_on_the_guest": 0.47}, "lowest_empty_level": {"over_the_film's_valence_edge_eV": 3.54, "share_on_the_guest": 0.41}}}}, "+2": {"mean_from_its_crystal_eV": {"r²SCAN": -0.05, "r²SCAN+rVV10": -0.32, "PBEsol": -0.27}, "mean_from_the_free_atom_eV": {"r²SCAN": -3.93, "r²SCAN+rVV10": -4.38, "PBEsol": -4.42, "HSE06": -4.17, "DD-PBE0": -4.27}, "r²SCAN_lowest_sites": {"cell 2": {"charge_correction_in_that_eV": 0.37, "film's_bonds_changed": {"broken": {"Y–O": 15}, "made": {"Y–O": 15}}, "neighbours_Å": "O 1.82, O 1.85, O 1.91, Y 3.25", "guest's_Bader_charge_e": 1.21, "cell's_moment_μB": 0, "highest_filled_level": {"over_the_film's_valence_edge_eV": -0.0, "share_on_the_guest": 0.33}}}}, "+3": {"mean_from_its_crystal_eV": {"r²SCAN": 1.58, "r²SCAN+rVV10": 1.3, "PBEsol": 1.21}, "mean_from_the_free_atom_eV": {"r²SCAN": -2.29, "r²SCAN+rVV10": -2.76, "PBEsol": -2.94, "HSE06": -2.79, "DD-PBE0": -2.9}, "r²SCAN_lowest_sites": {"cell 2": {"charge_correction_in_that_eV": 0.67, "film's_bonds_changed": {"broken": {"Y–O": 9}, "made": {"Y–O": 8}}, "neighbours_Å": "O 1.77, O 1.78, O 1.82, O 2.36", "guest's_Bader_charge_e": 1.71, "cell's_moment_μB": 1.0, "guest's_Hirshfeld_moment_μB": 0.33, "highest_filled_level": {"over_the_film's_valence_edge_eV": 0.34, "share_on_the_guest": 0.31}, "lowest_empty_level": {"over_the_film's_valence_edge_eV": 1.67, "share_on_the_guest": 0.33}}}}}, "doubts": ["Some of these results are doubtful; see the notes after them."], "notes_on_the_results": {"doubts": ["At charge +1 in cell 2, the film ends 0.11 eV lower in r²SCAN once the guest is taken out again, and that gain isn't counted."]}, "run_times": ["the guest's starting places, by geometry alone: 6 s on 4 vCPUs (AMD EPYC 9755).", "relaxations with a learned potential, and not DFT, 10 runs (106 atoms): 6 to 20 s each on one shared H100.", "relaxations at each charge, in r²SCAN at the searches' cutoff, in our DFT code (106 atoms): 117 s on one H100.", "relaxations at each charge, in r²SCAN at the searches' cutoff, in our DFT code, 5 runs (106 atoms): 323 to 2,150 s each on 4 vCPUs (AMD EPYC 9755).", "single points in r²SCAN, then r²SCAN+rVV10, then PBEsol, with the search for lower states, in our DFT code, 6 runs (105 to 106 atoms): 120 to 463 s each on 8 vCPUs (AMD EPYC, AMD EPYC 9755).", "single points in HSE06, then DD-PBE0, with the search for lower states, in our DFT code (105 atoms): 14 s on one H200.", "relaxations of the film with the guest taken out, in r²SCAN at the searches' cutoff, in our DFT code (105 atoms): 645 s on 4 vCPUs (AMD EPYC 9755).", "single points in r²SCAN, with the search for lower states, in our DFT code (105 atoms): 578 s on 8 vCPUs (AMD EPYC 9755).", "single points in HSE06, then DD-PBE0, with the search for lower states, in our DFT code, 5 runs (106 atoms): 16 to 42 s each on one H100.", "the free atom in r²SCAN, in our DFT code (1 atoms): 193 s on 8 vCPUs (AMD EPYC).", "the free atom in r²SCAN+rVV10, in our DFT code (1 atoms): 156 s on 8 vCPUs (AMD EPYC).", "the free atom in PBEsol, in our DFT code (1 atoms): 48 s on 8 vCPUs (AMD EPYC).", "the free atom in HSE06, in our DFT code (1 atoms): 116 s on 8 vCPUs (AMD EPYC).", "the free atom in DD-PBE0, in our DFT code (1 atoms): 181 s on 8 vCPUs (AMD EPYC).", "the guest's own crystal, relaxed in r²SCAN, in our DFT code (2 atoms): 9 s on 8 vCPUs (AMD EPYC).", "the guest's own crystal, relaxed in r²SCAN+rVV10, in our DFT code (2 atoms): 16 s on 8 vCPUs (AMD EPYC).", "the guest's own crystal, relaxed in PBEsol, in our DFT code (2 atoms): 8 s on 8 vCPUs (AMD EPYC)."]}